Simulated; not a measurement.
{"material": "amorphous SiTiO₄ on 4H-SiC", "family": "amorphous insulators on GaN and silicon carbide", "design": {"channel": "4H-SiC", "host": "Si", "guest": "Ti", "share": 0.5, "nitrogen": 0}, "what": "one periodic stack of amorphous SiTiO₄ and 4H-SiC(0001), with two interfaces", "formula": "Ti17C120H24O80Si137", "method": "Quenched from the melt with the learned potential PET-MAD, and partly relaxed in r²SCAN with the channel's inner planes held. The barriers use this stack's line-up, HSE06 edges for the channel, and dielectric-dependent PBE0 edges for the vibrating glass. The channel is two mirrored halves, whose backs are capped with hydrogen and face each other across a gap.", "check_against_measurements": {"summary": "Barriers for holes were compared with 18 photoemission values from three groups, mostly of simple oxides on GaN. A change of insulator within one group's values was 0.63 eV off, against 1.03 eV for predicting no change, but among the metal oxides alone it was hardly better than predicting no change. Barriers for electrons failed the same check (1.6 eV off, no better than no change), and oxynitrides, the interface's own dipole and the other properties are unchecked.", "properties": {"barrier for holes": {"bar": "missed, with an error in a change of 0.63 eV, where 0.5 was allowed and predicting no change gives 1.03", "least_change_taken_as_resolved": "0.65 eV"}}, "failed": {"barrier for electrons": "an error in a change of 1.63 eV, against a bar of 0.50 and 1.60 for predicting no change"}}, "caveats": ["The hybrid's gaps of these glasses can miss those of real films by about 2 eV either way. Silica's is 9.9 eV against a measured 8.9 (Afanas'ev and Stesmans, 2000), and MgO's barriers on GaN are 2.3 eV for holes and 0.1 for electrons, against a measured 1.2 and 2.8 (Supardan and colleagues, 2019)."], "caution": "Some of these results are doubtful; see the notes after them.", "against_photoemission": "This very pair wasn't compared. In the check's SiO₂ on 4H-SiC, the insulator's conduction edge over the channel's valence edge is 0.13 eV above one group's measured value, and the barrier for holes is 0.88 eV above one group's measured value. This design may miss by another amount.", "quench_ps": 13.8, "barriers_ev": {"electrons": 1.153, "holes": 2.288}, "r2scan_gap_at_one_k_point_ev": 1.009, "largest_force_left_ev_angstrom": 0.056, "structure_from_learned_potential": {"lattice_angstrom": [[9.228, 5.328, 0.0], [-9.228, 5.328, 0.0], [0.0, 0.0, 44.92]], "sites_fractional": [["Si", 0.9996, 0.5004, 0.6113], ["Si", 0.1633, 0.8341, 0.6103], ["Si", 0.996, 0.0089, 0.6091], ["Si", 0.169, 0.3385, 0.6091], ["Si", 0.3356, 0.6723, 0.6095], ["Si", 0.3268, 0.1653, 0.612], ["Si", 0.5015, 0.5023, 0.6099], ["Si", 0.6686, 0.8399, 0.6099], ["Si", 0.4985, 0.0054, 0.6108], ["Si", 0.6635, 0.3345, 0.6106], ["Si", 0.8369, 0.6727, 0.6112], ["Si", 0.8305, 0.1694, 0.6089], ["C", 0.1655, 0.668, 0.5966], ["C", 0.33, 0.0012, 0.5967], ["C", 0.1659, 0.1701, 0.5961], ["C", 0.3361, 0.5048, 0.5954], ["C", 0.5014, 0.8391, 0.5965], ["C", 0.4957, 0.3325, 0.5968], ["C", 0.6687, 0.6703, 0.5973], ["C", 0.8308, 0.0037, 0.5942], ["C", 0.6651, 0.1704, 0.5958], ["C", 0.833, 0.5031, 0.5972], ["C", 0.9991, 0.8396, 0.5965], ["C", 0.9999, 0.3356, 0.5963], ["Si", 0.1663, 0.6667, 0.5543], ["Si", 0.3326, 0.0003, 0.5545], ["Si", 0.1668, 0.1671, 0.554], ["Si", 0.334, 0.5007, 0.5538], ["Si", 0.5004, 0.8346, 0.5543], ["Si", 0.4987, 0.3326, 0.5545], ["Si", 0.6672, 0.6673, 0.5544], ["Si", 0.8328, 0.0004, 0.5532], ["Si", 0.6662, 0.1672, 0.554], ["Si", 0.8333, 0.5006, 0.5546], ["Si", 0.9997, 0.8344, 0.5542], ["Si", 1.0, 0.3338, 0.5541], ["C", 0.1667, 0.5, 0.5401], ["C", 0.3333, 0.8333, 0.5401], ["C", 0.1667, 1.0, 0.5401], ["C", 0.3333, 0.3333, 0.5401], ["C", 0.5, 0.6667, 0.5401], ["C", 0.5, 0.1667, 0.5401], ["C", 0.6667, 0.5, 0.5401], ["C", 0.8333, 0.8333, 0.5401], ["C", 0.6667, 1.0, 0.5401], ["C", 0.8333, 0.3333, 0.5401], ["C", 0.0, 0.6667, 0.5401], ["C", 0.0, 0.1667, 0.5401], ["Si", 0.1667, 0.5, 0.498], ["Si", 0.3333, 0.8333, 0.498], ["Si", 0.1667, 1.0, 0.498], ["Si", 0.3333, 0.3333, 0.498], ["Si", 0.5, 0.6667, 0.498], ["Si", 0.5, 0.1667, 0.498], ["Si", 0.6667, 0.5, 0.498], ["Si", 0.8333, 0.8333, 0.498], ["Si", 0.6667, 1.0, 0.498], ["Si", 0.8333, 0.3333, 0.498], ["Si", 0.0, 0.6667, 0.498], ["Si", 0.0, 0.1667, 0.498], ["C", 0.1667, 0.6667, 0.4839], ["C", 0.3333, 0.0, 0.4839], ["C", 0.1667, 0.1667, 0.4839], ["C", 0.3333, 0.5, 0.4839], ["C", 0.5, 0.8333, 0.4839], ["C", 0.5, 0.3333, 0.4839], ["C", 0.6667, 0.6667, 0.4839], ["C", 0.8333, 0.0, 0.4839], ["C", 0.6667, 0.1667, 0.4839], ["C", 0.8333, 0.5, 0.4839], ["C", 0.0, 0.8333, 0.4839], ["C", 0.0, 0.3333, 0.4839], ["Si", 0.1667, 0.6667, 0.4419], ["Si", 0.3333, 0.0, 0.4419], ["Si", 0.1667, 0.1667, 0.4419], ["Si", 0.3333, 0.5, 0.4419], ["Si", 0.5, 0.8333, 0.4419], ["Si", 0.5, 0.3333, 0.4419], ["Si", 0.6667, 0.6667, 0.4419], ["Si", 0.8333, 0.0, 0.4419], ["Si", 0.6667, 0.1667, 0.4419], ["Si", 0.8333, 0.5, 0.4419], ["Si", 0.0, 0.8333, 0.4419], ["Si", 0.0, 0.3333, 0.4419], ["C", 1.0, 0.5, 0.428], ["C", 0.1667, 0.8333, 0.428], ["C", 0.0, 0.0, 0.428], ["C", 0.1667, 0.3333, 0.428], ["C", 0.3333, 0.6667, 0.428], ["C", 0.3333, 0.1667, 0.428], ["C", 0.5, 0.5, 0.428], ["C", 0.6667, 0.8333, 0.428], ["C", 0.5, 1.0, 0.428], ["C", 0.6667, 0.3333, 0.428], ["C", 0.8333, 0.6667, 0.428], ["C", 0.8333, 0.1667, 0.428], ["Si", 1.0, 0.5, 0.3859], ["Si", 0.1667, 0.8333, 0.3859], ["Si", 0.0, 0.0, 0.3859], ["Si", 0.1667, 0.3333, 0.3859], ["Si", 0.3333, 0.6667, 0.3859], ["Si", 0.3333, 0.1667, 0.3859], ["Si", 0.5, 0.5, 0.3859], ["Si", 0.6667, 0.8333, 0.3859], ["Si", 0.5, 1.0, 0.3859], ["Si", 0.6667, 0.3333, 0.3859], ["Si", 0.8333, 0.6667, 0.3859], ["Si", 0.8333, 0.1667, 0.3859], ["C", 0.1667, 0.6667, 0.3718], ["C", 0.3333, 0.0, 0.3718], ["C", 0.1667, 0.1667, 0.3718], ["C", 0.3333, 0.5, 0.3718], ["C", 0.5, 0.8333, 0.3718], ["C", 0.5, 0.3333, 0.3718], ["C", 0.6667, 0.6667, 0.3718], ["C", 0.8333, 0.0, 0.3718], ["C", 0.6667, 0.1667, 0.3718], ["C", 0.8333, 0.5, 0.3718], ["C", 0.0, 0.8333, 0.3718], ["C", 0.0, 0.3333, 0.3718], ["H", 0.1667, 0.6667, 0.348], ["H", 0.3333, 0.0, 0.348], ["H", 0.1667, 0.1667, 0.348], ["H", 0.3333, 0.5, 0.348], ["H", 0.5, 0.8333, 0.348], ["H", 0.5, 0.3333, 0.348], ["H", 0.6667, 0.6667, 0.348], ["H", 0.8333, 0.0, 0.348], ["H", 0.6667, 0.1667, 0.348], ["H", 0.8333, 0.5, 0.348], ["H", 0.0, 0.8333, 0.348], ["H", 0.0, 0.3333, 0.348], ["Si", 0.9965, 0.5001, 0.9998], ["Si", 0.168, 0.8338, 0.0004], ["Si", 0.005, 0.9986, 0.9996], ["Si", 0.1627, 0.3302, 1.0], ["Si", 0.3326, 0.6633, 0.9985], ["Si", 0.3304, 0.1637, 0.9997], ["Si", 0.4947, 0.4978, 0.9981], ["Si", 0.6668, 0.8332, 0.0068], ["Si", 0.5021, 0.0054, 0.0007], ["Si", 0.6685, 0.3381, 0.0011], ["Si", 0.8363, 0.6651, 0.9997], ["Si", 0.8304, 0.1695, 0.9999], ["C", 0.1675, 0.6658, 0.0127], ["C", 0.3344, 0.9999, 0.0145], ["C", 0.1657, 0.1659, 0.0145], ["C", 0.3312, 0.4983, 0.0137], ["C", 0.4992, 0.8336, 0.0133], ["C", 0.4976, 0.3332, 0.0127], ["C", 0.6663, 0.6649, 0.0125], ["C", 0.8358, 0.0015, 0.0124], ["C", 0.667, 0.1697, 0.015], ["C", 0.8339, 0.5019, 0.0157], ["C", 0.9994, 0.8316, 0.0143], ["C", 0.9975, 0.3334, 0.0136], ["Si", 0.1665, 0.6661, 0.0555], ["Si", 0.3335, 0.0004, 0.0562], ["Si", 0.1669, 0.1666, 0.0561], ["Si", 0.3325, 0.4992, 0.0557], ["Si", 0.4991, 0.8331, 0.0565], ["Si", 0.4988, 0.333, 0.0555], ["Si", 0.6665, 0.6655, 0.0563], ["Si", 0.8346, 0.0009, 0.0564], ["Si", 0.6669, 0.168, 0.0565], ["Si", 0.834, 0.5005, 0.0567], ["Si", 0.0002, 0.8329, 0.0561], ["Si", 0.9994, 0.3337, 0.0559], ["C", 0.1667, 0.5, 0.0699], ["C", 0.3333, 0.8333, 0.0699], ["C", 0.1667, 1.0, 0.0699], ["C", 0.3333, 0.3333, 0.0699], ["C", 0.5, 0.6667, 0.0699], ["C", 0.5, 0.1667, 0.0699], ["C", 0.6667, 0.5, 0.0699], ["C", 0.8333, 0.8333, 0.0699], ["C", 0.6667, 1.0, 0.0699], ["C", 0.8333, 0.3333, 0.0699], ["C", 0.0, 0.6667, 0.0699], ["C", 0.0, 0.1667, 0.0699], ["Si", 0.1667, 0.5, 0.1121], ["Si", 0.3333, 0.8333, 0.1121], ["Si", 0.1667, 1.0, 0.1121], ["Si", 0.3333, 0.3333, 0.1121], ["Si", 0.5, 0.6667, 0.1121], ["Si", 0.5, 0.1667, 0.1121], ["Si", 0.6667, 0.5, 0.1121], ["Si", 0.8333, 0.8333, 0.1121], ["Si", 0.6667, 1.0, 0.1121], ["Si", 0.8333, 0.3333, 0.1121], ["Si", 0.0, 0.6667, 0.1121], ["Si", 0.0, 0.1667, 0.1121], ["C", 0.1667, 0.6667, 0.1261], ["C", 0.3333, 0.0, 0.1261], ["C", 0.1667, 0.1667, 0.1261], ["C", 0.3333, 0.5, 0.1261], ["C", 0.5, 0.8333, 0.1261], ["C", 0.5, 0.3333, 0.1261], ["C", 0.6667, 0.6667, 0.1261], ["C", 0.8333, 0.0, 0.1261], ["C", 0.6667, 0.1667, 0.1261], ["C", 0.8333, 0.5, 0.1261], ["C", 0.0, 0.8333, 0.1261], ["C", 0.0, 0.3333, 0.1261], ["Si", 0.1667, 0.6667, 0.1682], ["Si", 0.3333, 0.0, 0.1682], ["Si", 0.1667, 0.1667, 0.1682], ["Si", 0.3333, 0.5, 0.1682], ["Si", 0.5, 0.8333, 0.1682], ["Si", 0.5, 0.3333, 0.1682], ["Si", 0.6667, 0.6667, 0.1682], ["Si", 0.8333, 0.0, 0.1682], ["Si", 0.6667, 0.1667, 0.1682], ["Si", 0.8333, 0.5, 0.1682], ["Si", 0.0, 0.8333, 0.1682], ["Si", 0.0, 0.3333, 0.1682], ["C", 1.0, 0.5, 0.1821], ["C", 0.1667, 0.8333, 0.1821], ["C", 0.0, 0.0, 0.1821], ["C", 0.1667, 0.3333, 0.1821], ["C", 0.3333, 0.6667, 0.1821], ["C", 0.3333, 0.1667, 0.1821], ["C", 0.5, 0.5, 0.1821], ["C", 0.6667, 0.8333, 0.1821], ["C", 0.5, 1.0, 0.1821], ["C", 0.6667, 0.3333, 0.1821], ["C", 0.8333, 0.6667, 0.1821], ["C", 0.8333, 0.1667, 0.1821], ["Si", 1.0, 0.5, 0.2242], ["Si", 0.1667, 0.8333, 0.2242], ["Si", 0.0, 0.0, 0.2242], ["Si", 0.1667, 0.3333, 0.2242], ["Si", 0.3333, 0.6667, 0.2242], ["Si", 0.3333, 0.1667, 0.2242], ["Si", 0.5, 0.5, 0.2242], ["Si", 0.6667, 0.8333, 0.2242], ["Si", 0.5, 1.0, 0.2242], ["Si", 0.6667, 0.3333, 0.2242], ["Si", 0.8333, 0.6667, 0.2242], ["Si", 0.8333, 0.1667, 0.2242], ["C", 0.1667, 0.6667, 0.2382], ["C", 0.3333, 0.0, 0.2382], ["C", 0.1667, 0.1667, 0.2382], ["C", 0.3333, 0.5, 0.2382], ["C", 0.5, 0.8333, 0.2382], ["C", 0.5, 0.3333, 0.2382], ["C", 0.6667, 0.6667, 0.2382], ["C", 0.8333, 0.0, 0.2382], ["C", 0.6667, 0.1667, 0.2382], ["C", 0.8333, 0.5, 0.2382], ["C", 0.0, 0.8333, 0.2382], ["C", 0.0, 0.3333, 0.2382], ["H", 0.1667, 0.6667, 0.2621], ["H", 0.3333, 0.0, 0.2621], ["H", 0.1667, 0.1667, 0.2621], ["H", 0.3333, 0.5, 0.2621], ["H", 0.5, 0.8333, 0.2621], ["H", 0.5, 0.3333, 0.2621], ["H", 0.6667, 0.6667, 0.2621], ["H", 0.8333, 0.0, 0.2621], ["H", 0.6667, 0.1667, 0.2621], ["H", 0.8333, 0.5, 0.2621], ["H", 0.0, 0.8333, 0.2621], ["H", 0.0, 0.3333, 0.2621], ["Si", 0.6875, 0.1118, 0.7789], ["O", 0.8545, 0.6826, 0.6482], ["O", 0.565, 0.4369, 0.806], ["O", 0.1419, 0.8201, 0.6464], ["O", 0.526, 0.6907, 0.9073], ["Si", 0.6847, 0.9986, 0.7178], ["Ti", 0.3029, 0.8522, 0.8666], ["O", 0.9728, 0.4987, 0.9635], ["O", 0.4595, 0.8501, 0.8498], ["O", 0.6726, 0.5628, 0.8577], ["O", 0.1915, 0.5978, 0.6996], ["O", 0.3261, 0.0233, 0.6977], ["Ti", 0.5722, 0.8696, 0.8902], ["O", 0.1154, 0.7007, 0.8609], ["O", 0.2126, 0.2186, 0.7876], ["O", 0.751, 0.0657, 0.7507], ["Ti", 0.8806, 0.8223, 0.7841], ["O", 0.1787, 0.195, 0.7145], ["O", 0.025, 0.283, 0.8104], ["O", 0.4422, 0.2748, 0.7589], ["O", 0.0098, 0.5308, 0.812], ["O", 0.7953, 0.4167, 0.6977], ["O", 0.6513, 0.33, 0.6465], ["O", 0.1466, 0.32, 0.9643], ["O", 0.2594, 0.7317, 0.7523], ["Si", 0.0057, 0.7716, 0.6693], ["O", 0.9927, 0.6657, 0.6954], ["O", 0.7116, 0.0781, 0.8753], ["O", 0.8174, 0.4793, 0.9134], ["O", 0.5683, 0.8252, 0.7183], ["O", 0.8165, 0.0176, 0.6955], ["Si", 0.6625, 0.0805, 0.9432], ["Ti", 0.1041, 0.0328, 0.8796], ["Ti", 0.8741, 0.5914, 0.7339], ["O", 0.0367, 0.3259, 0.6979], ["Si", 0.4116, 0.1688, 0.8444], ["O", 0.3761, 0.1323, 0.8104], ["Ti", 0.4076, 0.5765, 0.9345], ["O", 0.2614, 0.4455, 0.9115], ["O", 0.9618, 0.742, 0.7583], ["Si", 0.0673, 0.6935, 0.8257], ["O", 0.495, 0.018, 0.6465], ["Si", 0.5582, 0.4356, 0.7699], ["O", 0.5078, 0.3005, 0.6943], ["O", 0.3078, 0.1387, 0.9637], ["Si", 0.1688, 0.9914, 0.9489], ["O", 0.8348, 0.6446, 0.9633], ["O", 0.5123, 0.5511, 0.7577], ["Si", 0.1709, 0.5801, 0.7358], ["Si", 0.9249, 0.3568, 0.8119], ["Si", 0.6899, 0.1325, 0.8438], ["O", 0.6634, 0.9493, 0.9267], ["Si", 0.5229, 0.4757, 0.838], ["O", 0.6764, 0.8256, 0.86], ["Ti", 0.5019, 0.1273, 0.6797], ["O", 0.7985, 0.2843, 0.7865], ["O", 0.291, 0.0297, 0.8636], ["O", 0.3426, 0.4609, 0.7003], ["O", 0.8339, 0.303, 0.8444], ["O", 0.1897, 0.3545, 0.6454], ["Si", 0.3141, 0.15, 0.7785], ["O", 0.9606, 0.0082, 0.795], ["Ti", 0.7941, 0.752, 0.8494], ["O", 0.6137, 0.0888, 0.7034], ["Ti", 0.5418, 0.7661, 0.8221], ["O", 0.3476, 0.6709, 0.6457], ["Ti", 0.207, 0.0856, 0.6863], ["O", 0.3461, 0.6639, 0.9626], ["O", 0.9523, 0.3295, 0.9074], ["O", 0.4597, 0.7966, 0.7921], ["O", 0.9979, 0.4914, 0.6475], ["O", 0.7667, 0.8123, 0.7525], ["Ti", 0.6619, 0.4508, 0.6806], ["O", 0.7052, 0.6134, 0.7059], ["O", 0.8119, 0.1606, 0.9639], ["O", 0.1698, 0.8518, 0.9644], ["O", 0.025, 0.9932, 0.9636], ["O", 0.5205, 0.0197, 0.9649], ["O", 0.225, 0.8127, 0.8125], ["O", 0.6913, 0.0482, 0.8137], ["O", 0.718, 0.7572, 0.8101], ["O", 0.9444, 0.7421, 0.8208], ["O", 0.9783, 0.0297, 0.6452], ["Ti", 0.0934, 0.2997, 0.9241], ["O", 0.5023, 0.5067, 0.647], ["Si", 0.1814, 0.3484, 0.7159], ["O", 0.4922, 0.5084, 0.9622], ["O", 0.9438, 0.8648, 0.8751], ["Ti", 0.3383, 0.8821, 0.7777], ["O", 0.3064, 0.1526, 0.6483], ["O", 0.1718, 0.9799, 0.9143], ["O", 0.8238, 0.154, 0.6453], ["O", 0.4451, 0.5712, 0.8332], ["O", 0.4244, 0.3199, 0.855], ["Si", 0.0772, 0.1625, 0.8103], ["Ti", 0.3405, 0.5113, 0.6629], ["O", 0.5206, 0.0544, 0.7723], ["Ti", 0.7945, 0.3122, 0.8938], ["O", 0.6878, 0.3613, 0.9652], ["Si", 0.8288, 0.4984, 0.9489], ["O", 0.7173, 0.4814, 0.7574], ["O", 0.0658, 0.1457, 0.9049], ["O", 0.389, 0.8574, 0.9007], ["O", 0.565, 0.1745, 0.8497], ["O", 0.2484, 0.9904, 0.7648], ["O", 0.6944, 0.8654, 0.6462], ["O", 0.9947, 0.5119, 0.7385], ["Si", 0.8289, 0.0161, 0.6601], ["O", 0.1934, 0.4432, 0.7456], ["Ti", 0.9948, 0.4714, 0.6884], ["Ti", 0.6186, 0.6911, 0.7308], ["O", 0.0353, 0.9171, 0.6866], ["O", 0.6608, 0.1964, 0.9203], ["O", 0.1093, 0.1293, 0.8437]]}, "structure_after_r2scan": {"lattice_angstrom": [[9.228, 5.328, 0.0], [-9.228, 5.328, 0.0], [0.0, 0.0, 44.92]], "sites_fractional": [["Si", 0.0002, 0.497, 0.6104], ["Si", 0.1625, 0.8304, 0.6103], ["Si", 0.9977, 0.0056, 0.6092], ["Si", 0.1704, 0.3385, 0.6089], ["Si", 0.3361, 0.6701, 0.6095], ["Si", 0.3255, 0.1619, 0.6123], ["Si", 0.4994, 0.5019, 0.6101], ["Si", 0.6689, 0.8365, 0.6096], ["Si", 0.4995, 0.0031, 0.6111], ["Si", 0.6668, 0.337, 0.6093], ["Si", 0.8362, 0.6681, 0.6105], ["Si", 0.832, 0.1666, 0.6093], ["C", 0.1659, 0.6662, 0.5965], ["C", 0.3305, 0.9984, 0.5973], ["C", 0.1662, 0.1688, 0.5962], ["C", 0.3356, 0.5037, 0.5947], ["C", 0.5022, 0.8376, 0.5965], ["C", 0.4954, 0.3311, 0.5974], ["C", 0.6686, 0.6678, 0.597], ["C", 0.8322, 0.0016, 0.5945], ["C", 0.6663, 0.1691, 0.5964], ["C", 0.8356, 0.5023, 0.596], ["C", 0.9995, 0.8372, 0.5965], ["C", 0.9998, 0.3324, 0.596], ["Si", 0.1664, 0.6663, 0.5543], ["Si", 0.3327, 0.9997, 0.5547], ["Si", 0.1668, 0.167, 0.5542], ["Si", 0.3339, 0.5006, 0.5536], ["Si", 0.5005, 0.8343, 0.5543], ["Si", 0.4982, 0.3323, 0.5547], ["Si", 0.6671, 0.6668, 0.5545], ["Si", 0.8331, 0.0002, 0.5534], ["Si", 0.6664, 0.1668, 0.5543], ["Si", 0.8341, 0.5006, 0.5542], ["Si", 0.9997, 0.8341, 0.5543], ["Si", 0.9998, 0.333, 0.554], ["C", 0.1667, 0.5, 0.5401], ["C", 0.3333, 0.8333, 0.5401], ["C", 0.1667, 1.0, 0.5401], ["C", 0.3333, 0.3333, 0.5401], ["C", 0.5, 0.6667, 0.5401], ["C", 0.5, 0.1667, 0.5401], ["C", 0.6667, 0.5, 0.5401], ["C", 0.8333, 0.8333, 0.5401], ["C", 0.6667, 1.0, 0.5401], ["C", 0.8333, 0.3333, 0.5401], ["C", 0.0, 0.6667, 0.5401], ["C", 0.0, 0.1667, 0.5401], ["Si", 0.1667, 0.5, 0.498], ["Si", 0.3333, 0.8333, 0.498], ["Si", 0.1667, 1.0, 0.498], ["Si", 0.3333, 0.3333, 0.498], ["Si", 0.5, 0.6667, 0.498], ["Si", 0.5, 0.1667, 0.498], ["Si", 0.6667, 0.5, 0.498], ["Si", 0.8333, 0.8333, 0.498], ["Si", 0.6667, 1.0, 0.498], ["Si", 0.8333, 0.3333, 0.498], ["Si", 0.0, 0.6667, 0.498], ["Si", 0.0, 0.1667, 0.498], ["C", 0.1667, 0.6667, 0.4839], ["C", 0.3333, 0.0, 0.4839], ["C", 0.1667, 0.1667, 0.4839], ["C", 0.3333, 0.5, 0.4839], ["C", 0.5, 0.8333, 0.4839], ["C", 0.5, 0.3333, 0.4839], ["C", 0.6667, 0.6667, 0.4839], ["C", 0.8333, 0.0, 0.4839], ["C", 0.6667, 0.1667, 0.4839], ["C", 0.8333, 0.5, 0.4839], ["C", 0.0, 0.8333, 0.4839], ["C", 0.0, 0.3333, 0.4839], ["Si", 0.1667, 0.6667, 0.4419], ["Si", 0.3333, 0.0, 0.4419], ["Si", 0.1667, 0.1667, 0.4419], ["Si", 0.3333, 0.5, 0.4419], ["Si", 0.5, 0.8333, 0.4419], ["Si", 0.5, 0.3333, 0.4419], ["Si", 0.6667, 0.6667, 0.4419], ["Si", 0.8333, 0.0, 0.4419], ["Si", 0.6667, 0.1667, 0.4419], ["Si", 0.8333, 0.5, 0.4419], ["Si", 0.0, 0.8333, 0.4419], ["Si", 0.0, 0.3333, 0.4419], ["C", 1.0, 0.5, 0.428], ["C", 0.1667, 0.8333, 0.428], ["C", 0.0, 0.0, 0.428], ["C", 0.1667, 0.3333, 0.428], ["C", 0.3333, 0.6667, 0.428], ["C", 0.3333, 0.1667, 0.428], ["C", 0.5, 0.5, 0.428], ["C", 0.6667, 0.8333, 0.428], ["C", 0.5, 1.0, 0.428], ["C", 0.6667, 0.3333, 0.428], ["C", 0.8333, 0.6667, 0.428], ["C", 0.8333, 0.1667, 0.428], ["Si", 1.0, 0.5, 0.3859], ["Si", 0.1667, 0.8333, 0.3859], ["Si", 0.0, 0.0, 0.3859], ["Si", 0.1667, 0.3333, 0.3859], ["Si", 0.3333, 0.6667, 0.3859], ["Si", 0.3333, 0.1667, 0.3859], ["Si", 0.5, 0.5, 0.3859], ["Si", 0.6667, 0.8333, 0.3859], ["Si", 0.5, 1.0, 0.3859], ["Si", 0.6667, 0.3333, 0.3859], ["Si", 0.8333, 0.6667, 0.3859], ["Si", 0.8333, 0.1667, 0.3859], ["C", 0.1667, 0.6667, 0.3718], ["C", 0.3333, 0.0, 0.3718], ["C", 0.1667, 0.1667, 0.3718], ["C", 0.3333, 0.5, 0.3718], ["C", 0.5, 0.8333, 0.3718], ["C", 0.5, 0.3333, 0.3718], ["C", 0.6667, 0.6667, 0.3718], ["C", 0.8333, 0.0, 0.3718], ["C", 0.6667, 0.1667, 0.3718], ["C", 0.8333, 0.5, 0.3718], ["C", 0.0, 0.8333, 0.3718], ["C", 0.0, 0.3333, 0.3718], ["H", 0.1667, 0.6667, 0.348], ["H", 0.3333, 0.0, 0.348], ["H", 0.1667, 0.1667, 0.348], ["H", 0.3333, 0.5, 0.348], ["H", 0.5, 0.8333, 0.348], ["H", 0.5, 0.3333, 0.348], ["H", 0.6667, 0.6667, 0.348], ["H", 0.8333, 0.0, 0.348], ["H", 0.6667, 0.1667, 0.348], ["H", 0.8333, 0.5, 0.348], ["H", 0.0, 0.8333, 0.348], ["H", 0.0, 0.3333, 0.348], ["Si", 0.9973, 0.4987, 1.0], ["Si", 0.1682, 0.8322, 0.0006], ["Si", 0.006, 0.9976, 0.9991], ["Si", 0.1625, 0.3284, 0.999], ["Si", 0.333, 0.6617, 0.9986], ["Si", 0.3315, 0.1631, 0.0001], ["Si", 0.4933, 0.4938, 0.9989], ["Si", 0.6664, 0.832, 0.006], ["Si", 0.5026, 0.0052, 0.9999], ["Si", 0.6685, 0.3356, 0.0009], ["Si", 0.8357, 0.6635, 0.9998], ["Si", 0.8299, 0.1674, 0.9993], ["C", 0.1677, 0.6646, 0.0129], ["C", 0.335, 0.9987, 0.0146], ["C", 0.166, 0.1654, 0.0143], ["C", 0.3302, 0.4962, 0.0138], ["C", 0.4994, 0.8334, 0.0131], ["C", 0.4987, 0.3312, 0.0133], ["C", 0.6656, 0.6636, 0.0125], ["C", 0.8361, 1.0, 0.0121], ["C", 0.6672, 0.1681, 0.0148], ["C", 0.8337, 0.5001, 0.0157], ["C", 0.9991, 0.8303, 0.0142], ["C", 0.9977, 0.3315, 0.0132], ["Si", 0.1666, 0.6658, 0.0555], ["Si", 0.334, 0.0002, 0.0561], ["Si", 0.1668, 0.1666, 0.0559], ["Si", 0.3319, 0.4984, 0.0556], ["Si", 0.4992, 0.8332, 0.0563], ["Si", 0.499, 0.3324, 0.0557], ["Si", 0.6664, 0.6656, 0.0563], ["Si", 0.8346, 0.0005, 0.0562], ["Si", 0.6669, 0.1677, 0.0562], ["Si", 0.8339, 0.5002, 0.0566], ["Si", 0.0, 0.8326, 0.056], ["Si", 0.9993, 0.3332, 0.0555], ["C", 0.1667, 0.5, 0.0699], ["C", 0.3333, 0.8333, 0.0699], ["C", 0.1667, 1.0, 0.0699], ["C", 0.3333, 0.3333, 0.0699], ["C", 0.5, 0.6667, 0.0699], ["C", 0.5, 0.1667, 0.0699], ["C", 0.6667, 0.5, 0.0699], ["C", 0.8333, 0.8333, 0.0699], ["C", 0.6667, 1.0, 0.0699], ["C", 0.8333, 0.3333, 0.0699], ["C", 0.0, 0.6667, 0.0699], ["C", 0.0, 0.1667, 0.0699], ["Si", 0.1667, 0.5, 0.1121], ["Si", 0.3333, 0.8333, 0.1121], ["Si", 0.1667, 1.0, 0.1121], ["Si", 0.3333, 0.3333, 0.1121], ["Si", 0.5, 0.6667, 0.1121], ["Si", 0.5, 0.1667, 0.1121], ["Si", 0.6667, 0.5, 0.1121], ["Si", 0.8333, 0.8333, 0.1121], ["Si", 0.6667, 1.0, 0.1121], ["Si", 0.8333, 0.3333, 0.1121], ["Si", 0.0, 0.6667, 0.1121], ["Si", 0.0, 0.1667, 0.1121], ["C", 0.1667, 0.6667, 0.1261], ["C", 0.3333, 0.0, 0.1261], ["C", 0.1667, 0.1667, 0.1261], ["C", 0.3333, 0.5, 0.1261], ["C", 0.5, 0.8333, 0.1261], ["C", 0.5, 0.3333, 0.1261], ["C", 0.6667, 0.6667, 0.1261], ["C", 0.8333, 0.0, 0.1261], ["C", 0.6667, 0.1667, 0.1261], ["C", 0.8333, 0.5, 0.1261], ["C", 0.0, 0.8333, 0.1261], ["C", 0.0, 0.3333, 0.1261], ["Si", 0.1667, 0.6667, 0.1682], ["Si", 0.3333, 0.0, 0.1682], ["Si", 0.1667, 0.1667, 0.1682], ["Si", 0.3333, 0.5, 0.1682], ["Si", 0.5, 0.8333, 0.1682], ["Si", 0.5, 0.3333, 0.1682], ["Si", 0.6667, 0.6667, 0.1682], ["Si", 0.8333, 0.0, 0.1682], ["Si", 0.6667, 0.1667, 0.1682], ["Si", 0.8333, 0.5, 0.1682], ["Si", 0.0, 0.8333, 0.1682], ["Si", 0.0, 0.3333, 0.1682], ["C", 1.0, 0.5, 0.1821], ["C", 0.1667, 0.8333, 0.1821], ["C", 0.0, 0.0, 0.1821], ["C", 0.1667, 0.3333, 0.1821], ["C", 0.3333, 0.6667, 0.1821], ["C", 0.3333, 0.1667, 0.1821], ["C", 0.5, 0.5, 0.1821], ["C", 0.6667, 0.8333, 0.1821], ["C", 0.5, 1.0, 0.1821], ["C", 0.6667, 0.3333, 0.1821], ["C", 0.8333, 0.6667, 0.1821], ["C", 0.8333, 0.1667, 0.1821], ["Si", 1.0, 0.5, 0.2242], ["Si", 0.1667, 0.8333, 0.2242], ["Si", 0.0, 0.0, 0.2242], ["Si", 0.1667, 0.3333, 0.2242], ["Si", 0.3333, 0.6667, 0.2242], ["Si", 0.3333, 0.1667, 0.2242], ["Si", 0.5, 0.5, 0.2242], ["Si", 0.6667, 0.8333, 0.2242], ["Si", 0.5, 1.0, 0.2242], ["Si", 0.6667, 0.3333, 0.2242], ["Si", 0.8333, 0.6667, 0.2242], ["Si", 0.8333, 0.1667, 0.2242], ["C", 0.1667, 0.6667, 0.2382], ["C", 0.3333, 0.0, 0.2382], ["C", 0.1667, 0.1667, 0.2382], ["C", 0.3333, 0.5, 0.2382], ["C", 0.5, 0.8333, 0.2382], ["C", 0.5, 0.3333, 0.2382], ["C", 0.6667, 0.6667, 0.2382], ["C", 0.8333, 0.0, 0.2382], ["C", 0.6667, 0.1667, 0.2382], ["C", 0.8333, 0.5, 0.2382], ["C", 0.0, 0.8333, 0.2382], ["C", 0.0, 0.3333, 0.2382], ["H", 0.1667, 0.6667, 0.2621], ["H", 0.3333, 0.0, 0.2621], ["H", 0.1667, 0.1667, 0.2621], ["H", 0.3333, 0.5, 0.2621], ["H", 0.5, 0.8333, 0.2621], ["H", 0.5, 0.3333, 0.2621], ["H", 0.6667, 0.6667, 0.2621], ["H", 0.8333, 0.0, 0.2621], ["H", 0.6667, 0.1667, 0.2621], ["H", 0.8333, 0.5, 0.2621], ["H", 0.0, 0.8333, 0.2621], ["H", 0.0, 0.3333, 0.2621], ["Si", 0.703, 0.063, 0.7813], ["O", 0.8534, 0.6699, 0.6473], ["O", 0.5905, 0.3918, 0.8076], ["O", 0.1387, 0.8135, 0.6468], ["O", 0.5463, 0.6655, 0.9126], ["Si", 0.6858, 0.9485, 0.7196], ["Ti", 0.3098, 0.8033, 0.8674], ["O", 0.9748, 0.4983, 0.9638], ["O", 0.4706, 0.8015, 0.8521], ["O", 0.7008, 0.5161, 0.8586], ["O", 0.2145, 0.5719, 0.6974], ["O", 0.2922, 0.971, 0.6971], ["Ti", 0.5822, 0.8338, 0.8919], ["O", 0.1211, 0.6521, 0.8617], ["O", 0.2328, 0.1796, 0.7858], ["O", 0.7571, 0.0112, 0.7525], ["Ti", 0.9001, 0.783, 0.7856], ["O", 0.1778, 0.157, 0.7139], ["O", 0.0444, 0.2457, 0.8102], ["O", 0.4719, 0.2298, 0.7605], ["O", 0.0193, 0.4864, 0.8125], ["O", 0.8104, 0.3654, 0.6984], ["O", 0.6731, 0.3527, 0.6451], ["O", 0.1479, 0.3178, 0.9631], ["O", 0.2884, 0.7004, 0.7508], ["Si", 0.9972, 0.744, 0.669], ["O", 0.9938, 0.6325, 0.6937], ["O", 0.7257, 0.0202, 0.8761], ["O", 0.8248, 0.4798, 0.9142], ["O", 0.5852, 0.7722, 0.7185], ["O", 0.8173, 0.9996, 0.6955], ["Si", 0.6628, 0.0716, 0.9422], ["Ti", 0.1206, 0.015, 0.8792], ["Ti", 0.8969, 0.5674, 0.7345], ["O", 0.0502, 0.3004, 0.6967], ["Si", 0.4276, 0.1208, 0.846], ["O", 0.3868, 0.0907, 0.8121], ["Ti", 0.4029, 0.5612, 0.9361], ["O", 0.2656, 0.4339, 0.91], ["O", 0.9898, 0.7128, 0.7599], ["Si", 0.0787, 0.6486, 0.8262], ["O", 0.4997, 0.014, 0.6473], ["Si", 0.5826, 0.3924, 0.7716], ["O", 0.5184, 0.2421, 0.6952], ["O", 0.3122, 0.1397, 0.9642], ["Si", 0.1758, 0.9924, 0.9496], ["O", 0.8336, 0.6417, 0.9635], ["O", 0.5245, 0.4989, 0.7597], ["Si", 0.1936, 0.5515, 0.7337], ["Si", 0.9385, 0.3127, 0.8126], ["Si", 0.7097, 0.0873, 0.8461], ["O", 0.6554, 0.9294, 0.9294], ["Si", 0.548, 0.4291, 0.8397], ["O", 0.6826, 0.7672, 0.8641], ["Ti", 0.4773, 0.0579, 0.6857], ["O", 0.813, 0.2369, 0.7872], ["O", 0.3025, 0.9832, 0.8648], ["O", 0.3524, 0.4231, 0.6989], ["O", 0.8487, 0.2599, 0.8455], ["O", 0.1916, 0.3602, 0.645], ["Si", 0.3358, 0.1094, 0.7792], ["O", 0.9796, 0.9706, 0.7958], ["Ti", 0.809, 0.7127, 0.8515], ["O", 0.5838, 0.0136, 0.71], ["Ti", 0.5545, 0.7164, 0.8244], ["O", 0.3464, 0.6693, 0.6455], ["Ti", 0.1844, 0.0459, 0.6834], ["O", 0.3466, 0.6589, 0.9629], ["O", 0.9603, 0.3272, 0.9063], ["O", 0.4723, 0.7448, 0.7945], ["O", 0.0004, 0.4811, 0.6467], ["O", 0.7779, 0.7609, 0.7551], ["Ti", 0.6748, 0.4006, 0.6835], ["O", 0.7213, 0.5676, 0.708], ["O", 0.8106, 0.1565, 0.9632], ["O", 0.1715, 0.8501, 0.9647], ["O", 0.0297, 0.9933, 0.9631], ["O", 0.5224, 0.0243, 0.964], ["O", 0.2378, 0.7653, 0.8136], ["O", 0.7124, 0.003, 0.8158], ["O", 0.7372, 0.7213, 0.8131], ["O", 0.959, 0.7001, 0.8215], ["O", 0.9821, 0.0203, 0.6461], ["Ti", 0.0988, 0.287, 0.9221], ["O", 0.4933, 0.5105, 0.6465], ["Si", 0.1939, 0.316, 0.7144], ["O", 0.484, 0.4904, 0.9631], ["O", 0.9667, 0.8436, 0.8744], ["Ti", 0.3539, 0.839, 0.7789], ["O", 0.294, 0.1386, 0.6484], ["O", 0.1929, 0.9852, 0.9152], ["O", 0.8286, 0.1476, 0.6459], ["O", 0.4667, 0.5213, 0.8352], ["O", 0.4506, 0.2752, 0.8574], ["Si", 0.0998, 0.1281, 0.809], ["Ti", 0.337, 0.511, 0.665], ["O", 0.5353, 0.0076, 0.7766], ["Ti", 0.8073, 0.3227, 0.8933], ["O", 0.6892, 0.3571, 0.9649], ["Si", 0.831, 0.4969, 0.9498], ["O", 0.7443, 0.45, 0.7589], ["O", 0.0724, 0.135, 0.9019], ["O", 0.3898, 0.8068, 0.902], ["O", 0.5792, 0.1221, 0.8507], ["O", 0.2692, 0.9488, 0.7659], ["O", 0.6948, 0.8597, 0.6459], ["O", 0.0192, 0.4911, 0.7363], ["Si", 0.8309, 0.0067, 0.66], ["O", 0.2073, 0.4114, 0.7444], ["Ti", 0.005, 0.4423, 0.6863], ["Ti", 0.6307, 0.639, 0.7327], ["O", 0.011, 0.8788, 0.6881], ["O", 0.6722, 0.1847, 0.9165], ["O", 0.1398, 0.105, 0.8427]]}, "definitions": "The barrier for holes is the channel's valence edge less the insulator's, and that for electrons is the insulator's conduction edge less the channel's. By our own rule, the glass's valence edge passes over one filled level for every 20 anions, which in oxides usually puts it 0.2 to 0.7 eV under the highest, and with nitrogen can put it further. Its conduction edge passes over up to as many empty levels that are spread over fewer than ten atoms.", "notes_on_the_results": {"known_limit": "Against 12 measured cases on GaN and SiC, ten of this method's conduction edges were within about 0.8 eV, as often high as low. MgO's was about 3 eV too low, and that of an oxide of Al and Ti 1.5 eV too high. So a change in the barrier for electrons between insulators was no better than predicting none. "}, "run_times": ["r²SCAN and HSE06 on the channel's crystal (8 atoms): 8 s on 16 vCPUs (Intel Xeon).", "melt, quench and vibrations of the glass with PET-MAD, 6 runs (108 atoms): 1,523 to 1,794 s each on 4 vCPUs (AMD EPYC).", "r²SCAN relaxation of the glass in the DFT code, 6 runs (108 atoms): 120 to 545 s each on 16 vCPUs (AMD EPYC, Intel Xeon).", "levels of the glass in the DFT code, once with HSE06 and twice with dielectric-dependent PBE0, 6 runs (108 atoms): 301 to 599 s each on 16 vCPUs (AMD EPYC, Intel Xeon).", "melt and quench of the insulator on the channel with PET-MAD, 10 runs (282 atoms): 758 to 1,489 s each on 16 vCPUs (AMD EPYC, Intel Xeon).", "r²SCAN relaxation of the stack in the DFT code, 10 runs (378 atoms): 157 to 323 s each on 16 vCPUs (AMD EPYC, Intel Xeon)."]}